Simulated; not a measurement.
{"formula": "Y2SnS", "space_group": "R3m", "property": "band gap", "method": {"name": "HSE06, without phonons or spin–orbit coupling", "program": "dft", "known_error": "In our tests HSE06 closed several narrow gaps, of up to 0.3 eV, and an optical one of 0.75 eV. A zero can also be false where the real crystal has a lower symmetry."}, "notes": ["The calculation keeps the crystal's symmetry, so it could miss a gap that needs orbitals or charges to order, or atoms to pair."], "structure": {"cell": {"a": 3.813, "c": 23.712}, "sites": [["Y", "3a", 0, 0, 0], ["Y", "3a", 0, 0, 0.1971], ["Sn", "3a", 0, 0, 0.4312], ["S", "3a", 0, 0, 0.5998]], "relaxed_in": "r²SCAN", "starting_structure": "a calculated one from the Alexandria database"}, "values": {"band_gap_eV": 0.0, "band_gap_with_spin_orbit_eV": null}, "ground_state": {"method": "r²SCAN", "program": "dft", "energy_above_hull_meV_per_atom": 138, "band_gap_eV": 0.0, "band_gap_with_spin_orbit_eV": 0.0, "magnetic_order": "none"}, "notes_on_the_results": {"notes": ["HSE06 with spin–orbit coupling wasn't run, since so plain a metal would have no gap with it either."]}, "run_times": {"this_property": ["HSE06 single point with band energies (4 atoms, 196 k-points, bands at 3 k-points): 29 s on 16 vCPUs (Intel Xeon)."]}}